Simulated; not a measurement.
{"formula": "Rb2AuBi", "space_group": "Cmcm", "property": "refractive index and optical absorption", "method": {"name": "r²SCAN+rVV10 by independent particles, moved to HSE06's gap, without excitons, local fields, phonons or spin–orbit coupling", "program": "dft", "known_error": "In our tests on 54 crystals with direct gaps over 1.2 eV, it missed the refractive index measured below the gap by 3% on average, while Abbe numbers were about a quarter too high, and absorption near the edge was often only half the measured."}, "notes": ["If p, d or f levels of Au and Bi form a band edge, spin–orbit coupling mixes them, which can brighten a weak or forbidden transition, though not one that parity forbids, and can shrink the spread between polarisations.", "The onsets share the error of HSE06's gap. In our tests on 150 semiconductors to which it gave 1 to 4 eV, HSE06 missed the measured gap by 0.3 eV on average, and was up to about 1 eV too narrow in ionic ones."], "caution": "Some of these results are doubtful; see the notes after them.", "values": {"refractive_index_at_long_wavelengths": 2.85, "electronic_permittivity": 8.13, "refractive_index_at_589_nm": 4.53, "refractive_index_at_589_nm_by_polarisation": {"along a": 3.48, "along b": 5.21, "along c": 4.73}, "birefringence_at_long_wavelengths": 0.67, "birefringence_at_589_nm": 1.722, "abbe_number": null, "onset_of_direct_absorption_at_1_per_μm_eV": 1.89, "onset_above_band_gap_eV": 0.41, "onset_of_direct_absorption_at_10_per_μm_eV": 2.12, "direct_absorption_at_589_nm_per_μm": 6.8, "efficiency_of_an_ideal_solar_cell_0.5_μm_thick_by_direct_absorption_percent": 21.0}, "structure": {"cell": {"a": 11.088, "b": 7.94, "c": 6.935}, "sites": [["Rb", "8g", 0.1674, 0.3164, 0.25], ["Au", "4a", 0, 0, 0], ["Bi", "4c", 0, 0.7327, 0.25]], "relaxed_in": "r²SCAN+rVV10", "starting_structure": "a calculated one, made by putting other elements into a structure from the Materials Project or the Crystallography Open Database and relaxing it with the learned potential PET-OMat"}, "ground_state": {"method": "r²SCAN+rVV10", "program": "dft", "energy_above_hull_meV_per_atom": 0, "magnetic_order": "none"}, "notes_on_the_results": {"notes": ["Every transition is moved up by 0.24 eV, which makes the least direct gap 1.49 eV, as in HSE06. That is also its band gap.", "The transition across r²SCAN+rVV10's least direct gap, at Γ, is forbidden or nearly so: its Kane energy 2|p|²/m is under 0.01 eV. The first transition at that point whose mean Kane energy is 1 eV or more lies 0.77 eV higher.", "Direct absorption that is under 1 per μm, but can still matter in a thick piece, begins at the least direct gap of 1.49 eV.", "Some polarisation reaches 1 per μm at 1.68 eV, and at 2.02 eV all of them do, a spread of 0.34 eV. By axis, it is first reached at 1.68 eV along a, 2.01 eV along b and 2.02 eV along c.", "Up to 8 eV, the mean ε₂, smoothed by 0.1 eV, has peaks of 20 at 2.5 eV and 5.0 at 5.0 eV.", "Light of 589 nm lies above the direct gap, so the index there is the real part of a complex one, which we haven't tested and which can change fast with the wavelength. The mean index rises by 0.1740 from 656 to 486 nm, for an Abbe number of 20.4, which doesn't count, since the crystal absorbs at or near those wavelengths.", "Sunlight (AM1.5G) offers 29.4 mA/cm² above the band gap of 1.49 eV, of which a film 500 nm thick on a mirror, with no reflection at its front, absorbs 19.3. With only the radiative loss of a perfect absorber with that gap, a film's efficiency would be 21.0%.", "Spin–orbit coupling, which is left out, narrows the band gap by 0.08 eV, but hardly changes the least direct one.", "The remaining notes are on the crystal's structure and ground state.", "Spin–orbit coupling narrows the gap in r²SCAN+rVV10 little, if at all. In our tests on such compounds of Pb, Bi or Po, that gap was typically 20 to 30% narrower than HSE06's, which may itself be too wide."]}, "run_times": {"this_property": ["HSE06 single point with band energies (8 atoms, 48 k-points, bands at 2 k-points): 13 s on 16 vCPUs (AMD EPYC).", "r²SCAN+rVV10 single point with independent-particle optics (8 atoms, 60 k-points, 30-point k-mesh for the optics, 104 bands, k·p interpolation between the k-points): 45 s on 4 vCPUs (AMD EPYC).", "r²SCAN+rVV10 single point with independent-particle optics (8 atoms, 60 k-points, 1 k-point for the optics, 15 empty bands): 20 s on 4 vCPUs (AMD EPYC).", "Together these used 7.8 vCPU-minutes."]}}